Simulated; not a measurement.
{"title": "Electromigration: the electrons' wind on Os as it jumps into a vacancy of Os2Al3", "method": "Plane-wave PAW DFT, at 570 eV with a Fermi–Dirac smearing of 0.1 eV and no spin–orbit coupling, in a cell of 125 sites at the cold lattice. r²SCAN relaxed this named jump's ends, from shaken starts, and its path, by a nudged elastic band of five images that also tried three routes to the side, and searched its start and top for lower electronic states. Other routes through the crystal weren't searched here. On a spline through that band, and with no further relaxation, 11 images (half of them by symmetry) gave self-consistent Hamiltonians on 4×4×4 k-points, which the program projected on s, p and d orbitals on 2×2×2. The highest energy is that of a parabola through the top three. The wind is from our own script, and not from that program. It sets each Hamiltonian into the infinite crystal, solves for the scattered waves at the Fermi level (broadened by 0.06 eV) to all orders, fills them as a current would with one relaxation time for all, and sums their work on the atom and its yielding neighbours. Between images it interpolates the Hamiltonians by a cubic, and takes more points of that wherever the force peaks. PBEsol, RPBE and LAK take the same path, scaled to each one's own volume of the crystal, and start from the same spin state. This is a jump in the bulk, whereas atoms in a thin line mostly move along its boundaries and faces. LAK's energies aren't given.", "our tests": "From cells of 64 sites to ones of 108 or 125, r²SCAN's K changed by 1 to 11% for the own atoms of Al, Cu and Mo, by 9 µΩ·cm (over half of a value near zero) for Rh's, and by 40% for Ni in NiAl. From about 100 sites to twice as many, it changed by 7% for that jump and by 4% for one of Al in CuAl2. Twice as many images changed it by 2% or less for Mn in Cu and Nb in Al3Nb, by 3 and 12 µΩ·cm (17% and nearly all, of values near zero) for Ir in IrAl and Rh in RhSi, and by 6 to 48% for Co in Cu, Rh, Ir, W and Co2Si, whose electronic state seems to switch on the way. A band of 11 images changed it by at most 5% in five crooked jumps, and twice the broadening raised Mo's by 11%. On unrelaxed jumps in PBEsol, a rough second route through the program's own linear response gave the force at the top within about 15% in Cu and Al and 35% in Mo. The single relaxation time is untested, and matters most where electrons and holes nearly cancel.", "lab check": "This method missed its lab check. Against 14 firmly measured effective charges times resistivities, nearly all in noble or simple metals, the main method had the wrong sign in 1 (sodium, whose cold cell distorted), and erred by a factor of 1.7 on average, with a wrong sign counted as tenfold. Against 14 less certain ones it had the wrong sign in 4, and the factor was 3.3. In transition metals its sign was wrong in 3 of 4. Most measurements include the direct force, and laboratories differ severalfold. We found none for Ru, Mo, Rh, Ir, W or a compound.", "host": {"formula": "Os2Al3", "structure": "Os2Al3 type", "space group": "I4/mmm (139)", "a, b and c in r²SCAN, Å": [3.105, 3.105, 14.18]}, "jump": {"sites": "from the Os site to another", "length, Å": 3.03, "in units of a, b and c": [0.0, 0.0, 0.21], "its path, in r²SCAN": "With its copies this jump leads only among a few sites, so it carries no matter by itself."}, "result": {"about": "K is the current's work over the whole jump, divided by the jump's length, the charge e and the current density. It's negative where the atom is pushed along the electrons' flow, towards the anode, and K over the metal's resistivity is the wind's part of this jump's effective charge Z*. The field's direct force isn't in it. An element's measured Z* combines all the jumps that carry it through the crystal, and a solute's also has the flow of vacancies around it.", "the wind's coefficient K, in µΩ·cm, for a current along the jump": {"r²SCAN": -235, "PBEsol": -224, "RPBE": -227, "LAK": -232}, "K with the Fermi level 0.05 eV lower and higher, in r²SCAN": [-216, -265], "direction": "As calculated, with the current along the jump, the wind pushes it along the electrons' flow in each method, and their range is 5% of their mean. K's real sign may be the opposite, since this method often had the wrong sign against the few, uncertain measurements in transition metals.", "the size of its mean force at 10 MA/cm², in r²SCAN, eV/µm": 0.23, "the highest energy over the start, with no current, eV": {"r²SCAN": 2.44, "PBEsol": 2.47, "RPBE": 2.29}, "rates": {"about": "The common logarithm of (kT/h) exp(−E/kT), per second, for this jump once the vacancy is there, with the highest energy as E. The prefactor is assumed, so it may be a power of ten or two off. In our tests, larger cells changed such barriers by up to 7%, or by up to about 2.5 powers of ten at 105 °C.", "105 °C": {"r²SCAN": -19.6, "PBEsol": -20.0, "RPBE": -17.6}, "400 °C": {"r²SCAN": -5.1, "PBEsol": -5.3, "RPBE": -4.0}}}, "along the path, in r²SCAN": {"the atom's progress along the jump at each image, Å": [-0.02, 0.18, 0.45, 0.8, 1.16, 1.51, 1.87, 2.23, 2.57, 2.84, 3.05], "energy at each image, eV": [0.0, 0.18, 0.64, 1.36, 2.1, 2.44, 2.1, 1.36, 0.64, 0.18, 0.0], "K in each stretch between images, µΩ·cm": [106, -2, -83, -146, -829, -831, -146, -83, -2, 106], "its nearest atoms in r²SCAN, Å": {"at the start": ["4 Al at 2.55", "4 Al at 2.69", "1 Al at 2.76"], "at the top": ["4 Al at 2.49"]}, "the whole defect's resistivity, µΩ·cm per at.%": {"by our script, with Ziman's formula, along the jump": {"at the start": 56.5, "at the middle image": 186.0}}}, "series": ["The electrons' wind on the host atoms in conductors for wiring"], "structures, in r²SCAN": {"crystal": {"primitive vectors, Å": [[0.0, -3.1052, 0.0], [-3.1052, 0.0, 0.0], [1.5526, -1.5526, -7.09]], "atoms, Å": ["Al 0 0 0", "Al -1.5526 -1.5526 -4.3136", "Al 0 -3.1052 -2.7764", "Os -1.5526 -1.5526 -1.513", "Os 0 -3.1052 -5.5769"], "supercell, in primitive vectors": [[2, -2, 1], [-2, -3, -1], [3, 2, -1]]}, "the jump's two sites, Å": [[-1.5526, -1.5526, -1.513], [-1.5526, -1.5526, 1.513]], "the atom and its nearest at the start, from its first site": ["Os 0 0 -0.024", "Al -1.572 -1.572 -1.278", "Al 1.572 -1.572 -1.278", "Al -1.572 1.572 -1.278", "Al 1.572 1.572 -1.278", "Al -1.581 -1.581 1.476", "Al -1.581 1.581 1.476", "Al 1.581 1.581 1.476", "Al 1.581 -1.581 1.476", "Al 0 0 -2.785", "Os -3.097 0 0.005", "Os 3.098 0 0.004", "Os 0 -3.098 0.005", "Os 0 3.098 0.005", "Al 3.111 0 -2.797", "Al -3.111 0 -2.797", "Al 0 -3.111 -2.797", "Al 0 3.111 -2.797"], "the atom and its nearest at the top, from its first site": ["Os 0 0 1.513", "Al -1.763 -1.763 1.513", "Al -1.763 1.763 1.513", "Al 1.763 1.763 1.513", "Al 1.763 -1.763 1.513", "Os -3.08 0 0.056", "Os 3.08 0 2.97", "Os 3.08 0 0.055", "Os 0 3.079 2.971", "Os 0 -3.079 2.971", "Os 0 -3.079 0.055", "Os 0 3.079 0.055", "Os -3.08 0 2.971", "Al -1.497 -1.496 -1.188", "Al 1.496 -1.496 -1.188", "Al 1.496 -1.496 4.214", "Al -1.496 -1.496 4.214", "Al -1.496 1.496 -1.188", "Al -1.496 1.496 4.214", "Al 1.496 1.496 -1.188", "Al 1.497 1.496 4.214"]}, "run_times": ["r²SCAN relaxation of the perfect crystal (5 atoms): 32 s on 8 vCPUs (Intel Xeon).", "r²SCAN relaxations and nudged elastic band in the DFT code (124 atoms): 3,101 s on 16 vCPUs (AMD EPYC).", "r²SCAN single points along a jump, with their models in local orbitals, in the DFT code (124 atoms): 2,485 s on 32 vCPUs (Intel Xeon).", "PBEsol stresses of the perfect crystal, for its volume, in the DFT code (5 atoms): 23 s on 8 vCPUs (AMD EPYC).", "PBEsol single points along a jump, with their models in local orbitals, in the DFT code (124 atoms): 701 s on 32 vCPUs (AMD EPYC).", "RPBE stresses of the perfect crystal, for its volume, in the DFT code (5 atoms): 23 s on 8 vCPUs (AMD EPYC).", "RPBE single points along a jump, with their models in local orbitals, in the DFT code (124 atoms): 1,784 s on 32 vCPUs (AMD EPYC 9755).", "LAK stresses of the perfect crystal, for its volume, in the DFT code (5 atoms): 58 s on 8 vCPUs (AMD EPYC).", "LAK single points along a jump, with their models in local orbitals, in the DFT code (124 atoms): 1,566 s on 32 vCPUs (AMD EPYC 9755).", "r²SCAN residual resistivity in the DFT code (124 atoms): 505 s on 16 vCPUs (Intel Xeon)."]}